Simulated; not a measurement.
{"formula": "AgSeO3", "space_group": "P-1", "property": "band gap", "method": {"name": "HSE06, without phonons or spin–orbit coupling", "program": "dft", "known_error": "We have no test on such magnets, and in our tests on 44 magnetic insulators of 3d metals HSE06 missed the measured gap by 0.7 eV on average."}, "notes": ["HSE06's band edges were sought on its k-mesh, at points where the ground state's bands lie at or near their edges, and where its own levels pointed to a narrower gap. So a place that symmetry doesn't fix is usually taken from those bands, and is only rough.", "Coordinates of k are in the reciprocal axes of the conventional cell.", "The remaining notes are on the crystal's structure and ground state.", "r²SCAN+rVV10 can choose the wrong magnetic order, or give one to a crystal that really has none."], "caution": "The crystal's structure or ground state is in some doubt; see the notes after the results.", "structure": {"cell": {"a": 4.783, "b": 5.612, "c": 7.107, "alpha": 104.16, "beta": 95.91, "gamma": 116.21}, "sites": [["Ag", "2i", 0.1167, 0.254, 0.3923], ["Se", "2i", 0.2295, 0.7257, 0.2367], ["O", "2i", 0.0684, 0.1954, 0.7019], ["O", "2i", -0.0187, 0.6322, 0.8702], ["O", "2i", 0.3528, 0.7018, 0.4691]], "relaxed_in": "r²SCAN+rVV10", "starting_structure": "a calculated one from the Alexandria database"}, "values": {"band_gap_eV": 1.83, "gap_type": "indirect", "valence_top_at": "zone-boundary point k = (0.5, 0, 0)", "conduction_bottom_at": "zone-boundary point k = (0.5, −0.5, 0.5)", "least_direct_gap_eV": 2.02, "least_direct_gap_at": "near k = (0.2, 0.3, 0)", "sizes_of_the_largest_moments_within_atomic_spheres_μB": {"Ag": 0.46, "O": 0.13}}, "ground_state": {"method": "r²SCAN+rVV10", "program": "dft", "energy_above_hull_meV_per_atom": 105, "band_gap_eV": 0.53, "magnetic_order": "antiferromagnetic"}, "notes_on_the_results": {"notes": ["The remaining notes are on the crystal's structure and ground state.", "The crystal's relaxation moved far from the starting structure.", "Another structure of this formula, one built by analogy in space group Pnma, lies 85 meV per atom below the crystal."]}, "run_times": {"this_property": ["HSE06 single point with band energies (10 atoms, 60 k-points, bands at 10 k-points, spin-polarised): 60 s on 16 vCPUs (AMD EPYC)."]}}